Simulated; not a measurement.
{"material": "amorphous SiO₂/largely crystalline HfO₂ with an oxide layer of 50% Po and 50% Ti", "family": "dipole layers between amorphous silica and largely crystalline hafnia", "design": {"dopant": "Po", "codopant": "Ti", "share": 50}, "added_cations_1e14_per_cm2": {"Po": 3.63, "Ti": 3.63}, "method": "Learned potentials made this structure. NEP89 quenched the two films, and PET-MAD relaxed them, and then, with every mass set to 25 u, melted the middle of the stack at 5000 K, held it at 3200 K for 4.5 ps, cooled it to 1400 K in 9 ps and then to 100 K, and relaxed it. r²SCAN at 500 eV (PAW, Γ point, dipole correction) then relaxed it for up to 12 steps, towards 0.12 eV/Å. Atoms tagged 0 stayed where the potentials put them, and those tagged 2 moved as one body. The undoped stacks' and crystalline oxides' values were calculated beforehand in the DFT code, with the same PAW files. A threshold shift is the vacuum step of a blank, which is the same stack with a layer of HfO₂, less this stack's.", "check_against_measurements": "This method missed its check: for six elements, differences between mean shifts were 0.32 V off, where 0.25 was allowed and predicting no change gives 0.44. That supports a large change's direction, and not its size. The other quantities are unchecked. No measured shift was compared for Po. Measured with Ti alone, in other stacks: about +0.25 V for 1 nm of its oxide (Maeng et al., Applied Physics Letters 96, 082905, 2010).", "limits": "There is no silicon channel, gate metal or fixed charge, and the layer was put at the interface by hand. The potentials have no explicit long-range electrostatics. PET-MAD's energies favour large dipoles more than r²SCAN's do, so it probably exaggerates differences between layers. The slab's free faces can set its gap. The melt's height is fixed by an assumed volume for each oxide, which the added thickness mostly repeats.", "note": "This is one small glass. Its step scatters from glass to glass by 0.6 to 1.2 V, depending on the layer, so only the mean of many is a prediction. A state's shares are as the DFT code divides it among the atoms, and another division would give other shares.", "zero_of_the_shifts": "The blank only adds HfO₂ to HfO₂, which should shift nothing, yet its vacuum step lies 0.26 ± 0.05 V from that of the stack with no layer, for an unknown cause. So the zero of these shifts is unsure by about that much, and those from the blank were mostly more negative than the measured ones.", "threshold_shift_of_all_cells_V": {"mean": -0.823, "standard_error": 0.069, "cells": 125, "mean_from_the_stack_with_no_layer": -0.55}, "r2SCAN": {"vacuum_step_hafnia_less_silica_eV": 0.41, "slab_gap_eV": 2.647, "highest_filled_state_shares": {"O": 0.94, "Si": 0.0, "Hf": 0.06, "Ti": 0.0, "Po": 0.0}, "lowest_empty_state_shares": {"O": 0.26, "Si": 0.02, "Hf": 0.01, "Ti": 0.59, "Po": 0.13}, "threshold_shift_V": -1.827, "largest_force_left_eV_per_angstrom": 0.051, "dopants": {"Po": {"effective_coordination_number": 3.69, "oxygen_bond_angstrom": 2.07, "share_of_its_oxygens_on_Si": 0.53, "share_of_its_oxygens_on_Hf": 0.33}, "Ti": {"effective_coordination_number": 4.58, "oxygen_bond_angstrom": 1.889, "share_of_its_oxygens_on_Si": 0.37, "share_of_its_oxygens_on_Hf": 0.53}}, "Si_O_Si_bridges": 40, "oxygens_on_one_Si": 16, "O_O_bonds": 0}, "structure_from_the_learned_potentials": {"cell_angstrom": [10.5, 10.5, 29.0], "elements": "O O O O O O Si O O O O O Si Si O O Si O O Si O O Si Si O O O Si O Si Si O O O O O Si O O O Si O O Si Si Si O Si Si Si Si Si O O Si Si O O O O O Si O O Si O O O O O O O Hf O Hf Hf O Hf Hf Hf O Hf O O O O O O O Hf Hf O Hf Hf O O O O Hf O O O Hf O O O O Hf O O O O O Hf O O O Hf Hf Hf O Hf O O O Hf Hf O O O O O O O O O O Hf Hf O O O Hf O O O O Ti O O O O O O Ti Po O O Po Po O Ti Po O O O Ti O", "tags": "110111010000111101000011111101010110011010100010111110011111100110000001211121212222122121212111212211212112111221112111122221221122122221211122111111111111111111111111", "positions_angstrom": [[5.906, 8.898, 15.202], [6.656, 0.791, 14.414], [5.738, 10.232, 6.161], [4.186, 6.957, 13.694], [1.484, 4.055, 16.772], [4.923, 2.173, 9.525], [6.43, 6.566, 7.39], [9.182, 3.161, 11.846], [1.25, 0.537, 7.274], [0.655, 1.933, 5.154], [3.642, 8.702, 6.6], [6.142, 5.999, 8.911], [7.649, 3.679, 17.105], [5.242, 7.089, 9.826], [10.039, 1.38, 8.973], [6.674, 0.494, 10.626], [0.728, 7.141, 7.791], [2.242, 1.854, 9.321], [9.621, 7.134, 5.244], [8.644, 1.46, 8.129], [10.139, 5.967, 7.548], [3.02, 0.403, 5.482], [3.662, 6.293, 12.318], [1.044, 9.645, 13.506], [8.404, 9.0, 10.923], [1.981, 8.414, 13.917], [9.994, 6.914, 11.288], [3.223, 3.462, 13.503], [0.461, 9.756, 5.049], [6.859, 9.455, 11.077], [0.999, 1.764, 8.311], [6.507, 9.298, 12.631], [2.16, 6.698, 7.138], [1.066, 7.024, 9.372], [4.839, 6.411, 11.198], [4.944, 6.432, 6.675], [1.363, 0.512, 5.658], [7.598, 2.38, 9.011], [3.637, 9.772, 18.086], [7.773, 0.113, 7.903], [3.699, 1.122, 9.444], [8.379, 9.39, 5.732], [0.135, 9.284, 12.205], [7.14, 9.61, 6.789], [4.124, 10.233, 6.539], [3.674, 7.267, 7.31], [6.494, 3.097, 11.267], [10.28, 2.947, 6.139], [0.963, 6.344, 10.849], [9.426, 8.268, 11.931], [3.43, 0.635, 12.467], [6.422, 1.99, 10.088], [1.636, 3.43, 13.648], [0.056, 8.493, 7.195], [9.87, 8.713, 5.742], [5.862, 9.966, 13.97], [1.907, 0.393, 12.937], [2.285, 6.847, 11.663], [7.41, 2.358, 18.095], [7.24, 5.383, 12.767], [8.766, 9.646, 19.945], [9.252, 5.818, 6.192], [8.962, 2.128, 6.677], [5.992, 8.48, 10.135], [9.078, 6.576, 14.318], [9.746, 4.379, 5.548], [3.961, 7.389, 8.905], [6.796, 8.162, 7.453], [7.65, 5.815, 6.597], [4.055, 0.388, 8.032], [0.745, 3.134, 7.454], [3.658, 0.287, 10.862], [5.222, 6.822, 22.421], [8.872, 4.295, 19.985], [5.104, 0.598, 18.56], [0.177, 2.688, 16.286], [5.221, 2.938, 23.894], [6.997, 8.576, 19.848], [3.471, 4.234, 23.524], [1.761, 0.153, 17.962], [1.722, 2.938, 23.897], [6.972, 9.485, 23.522], [10.472, 0.455, 22.136], [6.971, 2.984, 21.94], [0.024, 10.011, 14.723], [5.224, 8.19, 23.892], [5.221, 0.13, 23.946], [5.247, 1.865, 20.154], [3.469, 2.983, 21.939], [1.895, 5.705, 17.867], [3.471, 9.484, 23.522], [10.295, 9.745, 18.021], [6.969, 4.234, 23.524], [0.008, 3.154, 19.885], [6.907, 10.222, 18.303], [0.068, 1.846, 18.241], [3.471, 0.456, 22.132], [5.24, 4.402, 20.036], [8.719, 6.82, 22.422], [10.475, 8.235, 21.936], [1.668, 9.084, 16.559], [8.711, 1.766, 20.239], [10.472, 9.482, 23.523], [1.689, 9.599, 19.735], [3.472, 5.707, 22.135], [0.284, 7.116, 18.017], [5.168, 9.578, 20.07], [1.721, 6.82, 22.42], [9.931, 2.582, 14.334], [0.793, 4.774, 11.227], [7.677, 6.345, 15.186], [8.722, 8.189, 23.893], [8.721, 0.131, 23.951], [7.114, 3.429, 19.897], [3.127, 1.792, 18.489], [1.698, 2.015, 20.447], [10.472, 2.982, 21.942], [8.733, 0.598, 18.501], [10.426, 8.258, 19.813], [3.376, 3.242, 19.853], [8.492, 8.61, 16.458], [5.222, 1.571, 22.422], [3.472, 8.233, 21.937], [1.721, 5.38, 23.947], [5.221, 5.38, 23.949], [5.24, 5.847, 18.569], [1.721, 1.57, 22.424], [8.723, 2.94, 23.897], [6.569, 7.523, 18.132], [9.206, 3.942, 16.879], [8.718, 5.38, 23.95], [6.97, 5.706, 22.134], [1.69, 7.132, 20.325], [6.975, 8.235, 21.936], [1.721, 8.189, 23.891], [6.974, 0.458, 22.134], [1.722, 0.13, 23.95], [3.416, 8.427, 19.803], [10.47, 4.234, 23.526], [1.964, 1.512, 16.263], [5.259, 7.046, 20.273], [1.611, 4.406, 19.511], [8.723, 1.572, 22.425], [10.469, 5.706, 22.136], [6.834, 3.622, 15.697], [2.329, 6.348, 15.956], [5.386, 6.283, 16.301], [10.427, 8.334, 16.612], [4.328, 10.256, 13.5], [3.656, 4.705, 12.58], [4.859, 1.698, 16.78], [8.702, 7.204, 20.3], [10.219, 7.091, 15.319], [3.479, 6.956, 18.349], [3.424, 2.705, 16.705], [7.888, 4.566, 11.126], [9.783, 5.292, 13.624], [8.726, 7.806, 13.309], [5.855, 5.101, 14.679], [8.817, 0.827, 14.309], [3.929, 3.615, 14.971], [6.933, 7.816, 16.333], [3.278, 7.991, 15.454], [3.773, 4.32, 17.946], [6.938, 4.746, 18.12], [3.785, 2.183, 12.685], [0.078, 3.93, 12.803], [9.002, 1.122, 16.278]]}, "structure_after_r2SCAN": {"cell_angstrom": [10.5, 10.5, 29.0], "elements": "O O O O O O Si O O O O O Si Si O O Si O O Si O O Si Si O O O Si O Si Si O O O O O Si O O O Si O O Si Si Si O Si Si Si Si Si O O Si Si O O O O O Si O O Si O O O O O O O Hf O Hf Hf O Hf Hf Hf O Hf O O O O O O O Hf Hf O Hf Hf O O O O Hf O O O Hf O O O O Hf O O O O O Hf O O O Hf Hf Hf O Hf O O O Hf Hf O O O O O O O O O O Hf Hf O O O Hf O O O O Ti O O O O O O Ti Po O O Po Po O Ti Po O O O Ti O", "tags": "110111010000111101000011111101010110011010100010111110011111100110000001211121212222122121212111212211212112111221112111122221221122122221211122111111111111111111111111", "positions_angstrom": [[5.929, 9.14, 15.138], [6.758, 0.948, 14.173], [5.738, 10.232, 6.161], [4.161, 7.149, 13.702], [1.525, 4.453, 16.743], [4.936, 2.284, 9.419], [6.43, 6.566, 7.39], [9.189, 3.319, 11.938], [1.25, 0.537, 7.274], [0.655, 1.933, 5.154], [3.642, 8.702, 6.6], [6.142, 5.999, 8.911], [7.681, 4.06, 17.058], [5.285, 7.181, 9.793], [10.041, 1.371, 8.968], [6.622, 0.612, 10.58], [0.728, 7.141, 7.791], [2.259, 1.901, 9.285], [9.621, 7.134, 5.244], [8.644, 1.46, 8.129], [10.139, 5.967, 7.548], [3.02, 0.403, 5.482], [3.695, 6.504, 12.304], [1.056, 9.924, 13.424], [8.409, 9.203, 10.88], [2.003, 8.706, 13.836], [10.028, 7.16, 11.257], [3.317, 3.708, 13.435], [0.461, 9.756, 5.049], [6.84, 9.569, 10.996], [0.999, 1.764, 8.311], [6.403, 9.349, 12.52], [2.16, 6.698, 7.138], [1.083, 7.103, 9.353], [4.904, 6.686, 11.234], [4.944, 6.432, 6.675], [1.363, 0.512, 5.658], [7.618, 2.432, 8.955], [3.691, 10.167, 18.017], [7.773, 0.113, 7.903], [3.731, 1.206, 9.408], [8.379, 9.39, 5.732], [0.157, 9.568, 12.113], [7.14, 9.61, 6.789], [4.124, 10.233, 6.539], [3.674, 7.267, 7.31], [6.529, 3.238, 11.178], [10.28, 2.947, 6.139], [0.963, 6.499, 10.857], [9.466, 8.519, 11.884], [3.466, 0.854, 12.446], [6.424, 2.112, 10.029], [1.73, 3.718, 13.578], [0.056, 8.493, 7.195], [9.87, 8.713, 5.742], [5.9, 10.139, 13.857], [1.924, 0.683, 12.877], [2.292, 6.996, 11.653], [7.46, 2.764, 18.067], [7.206, 5.513, 12.688], [8.829, 10.103, 19.914], [9.252, 5.818, 6.192], [8.962, 2.128, 6.677], [6.06, 8.585, 9.977], [9.16, 6.894, 14.33], [9.746, 4.379, 5.548], [3.961, 7.389, 8.905], [6.796, 8.162, 7.453], [7.65, 5.815, 6.597], [4.055, 0.388, 8.032], [0.745, 3.134, 7.454], [3.713, 0.445, 10.86], [5.264, 7.305, 22.383], [8.915, 4.752, 19.928], [5.147, 1.005, 18.545], [0.239, 3.091, 16.299], [5.264, 3.421, 23.856], [7.048, 9.019, 19.808], [3.514, 4.717, 23.486], [1.818, 0.542, 17.906], [1.764, 3.422, 23.859], [7.015, 9.968, 23.484], [10.514, 0.938, 22.098], [7.014, 3.467, 21.902], [0.027, 10.303, 14.63], [5.266, 8.673, 23.854], [5.264, 0.613, 23.908], [5.277, 2.325, 20.098], [3.512, 3.466, 21.902], [1.94, 6.116, 17.841], [3.514, 9.968, 23.484], [10.326, 10.143, 17.934], [7.012, 4.717, 23.486], [0.047, 3.599, 19.863], [6.961, 10.638, 18.279], [0.127, 2.248, 18.215], [3.514, 0.939, 22.094], [5.286, 4.862, 19.999], [8.762, 7.303, 22.384], [10.518, 8.718, 21.898], [1.725, 9.457, 16.477], [8.761, 2.23, 20.2], [10.514, 9.965, 23.485], [1.731, 10.041, 19.67], [3.515, 6.19, 22.097], [0.348, 7.535, 17.974], [5.201, 10.036, 20.032], [1.764, 7.303, 22.382], [10.018, 2.926, 14.342], [0.718, 4.944, 11.199], [7.749, 6.654, 15.154], [8.764, 8.672, 23.855], [8.764, 0.614, 23.913], [7.166, 3.88, 19.866], [3.177, 2.183, 18.447], [1.75, 2.478, 20.398], [10.515, 3.465, 21.904], [8.78, 1.026, 18.482], [10.469, 8.69, 19.783], [3.429, 3.659, 19.819], [8.532, 8.976, 16.344], [5.265, 2.054, 22.384], [3.515, 8.716, 21.9], [1.764, 5.863, 23.909], [5.264, 5.863, 23.911], [5.287, 6.269, 18.52], [1.764, 2.053, 22.386], [8.765, 3.423, 23.859], [6.626, 7.932, 18.079], [9.239, 4.324, 16.827], [8.76, 5.863, 23.912], [7.013, 6.189, 22.096], [1.739, 7.589, 20.275], [7.018, 8.718, 21.899], [1.764, 8.672, 23.853], [7.016, 0.941, 22.096], [1.765, 0.613, 23.912], [3.465, 8.847, 19.762], [10.513, 4.717, 23.488], [2.018, 1.906, 16.215], [5.3, 7.516, 20.21], [1.654, 4.841, 19.457], [8.766, 2.055, 22.387], [10.512, 6.19, 22.098], [6.891, 3.954, 15.64], [2.366, 6.695, 15.913], [5.426, 6.617, 16.263], [10.474, 8.731, 16.57], [4.341, 10.463, 13.481], [3.77, 4.903, 12.466], [4.922, 2.086, 16.726], [8.74, 7.663, 20.235], [10.308, 7.421, 15.304], [3.522, 7.363, 18.29], [3.488, 3.083, 16.692], [7.941, 4.669, 11.128], [9.8, 5.592, 13.594], [8.787, 8.088, 13.279], [5.87, 5.414, 14.666], [8.892, 1.165, 14.312], [4.025, 3.95, 14.889], [7.001, 8.12, 16.286], [3.28, 8.324, 15.392], [3.828, 4.702, 17.893], [6.97, 5.149, 18.042], [3.862, 2.393, 12.662], [0.095, 4.161, 12.866], [9.034, 1.484, 16.252]]}, "run_times": ["melt and quench of 2 cells with the learned potential PET-MAD, 64 runs (168 atoms): 2,137 to 4,847 s each on 4 vCPUs (AMD EPYC, Intel Xeon).", "r²SCAN relaxation, 127 runs (168 atoms): 443 to 2,405 s each on 16 vCPUs (AMD EPYC, Intel Xeon).", "HSE06 single point, 4 runs (168 atoms): 873 to 1,854 s each on 16 vCPUs (AMD EPYC, Intel Xeon)."]}